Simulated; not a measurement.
{"formula": "BiCoO3", "space_group": "P4mm", "property": "effective masses", "method": {"name": "r²SCAN+U without spin–orbit coupling or phonons, as the bare bands' conductivity masses, averaged over each edge's carriers at 300 K", "program": "The DFT code and BoltzTraP2 26.3.1"}, "notes": ["A carrier's mass is the harmonic mean over directions.", "The distance to the next band is the least at one k-point, among the states within 0.1 eV of the edge.", "Spin–orbit coupling on its heavy atoms can change the masses markedly.", "The moments are held in their order, which a real crystal may have lost at 300 K. Another order, even of nearly the same energy, can halve or double a heavy mass.", "These masses can depend strongly on the U, and with the same U two codes differed by a quarter in one of our tests. Real carriers in such a crystal may hop as small polarons, which are left out.", "The remaining notes are on the crystal's structure and ground state.", "In our tests on oxides, the gap in r²SCAN with a U missed measured ones by 0.5 eV on average, and was about as often too wide as too narrow.", "With spin–orbit coupling a gap in r²SCAN+U is usually too narrow, so it needn't be nearer the real one than the gap without.", "r²SCAN+U can choose the wrong magnetic order, or give one to a crystal that really has none."], "caution": "Some of these results are doubtful; see the notes after them.", "structure": {"cell": {"a": 3.723, "c": 4.76}, "sites": [["Bi", "1a", 0, 0, 0], ["Co", "1b", 0.5, 0.5, 0.4265], ["O", "1b", 0.5, 0.5, 0.7932], ["O", "2c", 0.5, 0, 0.2711]], "relaxed_in": "r²SCAN+U (U = 2.3 eV on Co)", "starting_structure": "a calculated one from the Alexandria database"}, "values": {"electron_mass_mₑ": 3.8, "electron_masses_by_direction_mₑ": {"in the ab plane": 6.7, "along c": 2.0}, "electron_density_of_states_mass_mₑ": 3.0, "effective_density_of_conduction_states_at_300_K_per_cm3": 1.3e+20, "distance_to_the_next_conduction_band_of_its_spin_eV": 0.04, "hole_mass_mₑ": 1.3, "hole_masses_by_direction_mₑ": {"in the ab plane": 0.95, "along c": 5.2}, "hole_density_of_states_mass_mₑ": 2.5, "effective_density_of_valence_states_at_300_K_per_cm3": 9.9e+19, "distance_to_the_next_valence_band_of_its_spin_eV": 0.0}, "ground_state": {"method": "r²SCAN+U", "program": "dft", "energy_above_hull_meV_per_atom": 42, "magnetic_order": "antiferromagnetic"}, "notes_on_the_results": {"notes": ["Two bands of one spin meet at the valence top, to within 5 meV.", "The magnetic cell is twice as large as the crystal's primitive cell. That folds the bands, so the next band can be the same one, brought from another wavevector."], "on_the_method": {"known_error": "We have no test on magnets or on bands as narrow as its electrons', whose masses depend strongly on the functional and the U, and whose real carriers often hop as small polarons."}}, "run_times": {"this_property": ["r²SCAN+U single point with band energies, 5 runs (10 atoms, 288 k-points, spin-polarised): from 11 s (bands at 54 k-points) to 34 s (bands at 320 k-points) on 16 vCPUs (AMD EPYC), summing to 2.0 min.", "BoltzTraP2, band interpolation and Boltzmann transport (10 atoms, 10 bands, 467 irreducible k-points): 9 s on 4 vCPUs (Intel Xeon).", "Together these used 33 vCPU-minutes."]}}